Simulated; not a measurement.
{"material": "amorphous Si₀.₉Sr₀.₁O₁.₉ on GaN", "family": "amorphous insulators on GaN and silicon carbide", "design": {"channel": "GaN", "host": "Si", "guest": "Sr", "share": 0.1, "nitrogen": 0}, "what": "one periodic stack of amorphous Si₀.₉Sr₀.₁O₁.₉ and GaN(0001), with two interfaces", "formula": "Ga120Sr4H18N120O87Si37", "method": "Quenched from the melt with the learned potential PET-MAD, and partly relaxed in r²SCAN with the channel's inner planes held. The barriers use this stack's line-up, HSE06 edges for the channel, and dielectric-dependent PBE0 edges for the vibrating glass. The channel is two mirrored halves, whose backs are capped with hydrogen and face each other across a gap.", "check_against_measurements": {"summary": "Barriers for holes were compared with 18 photoemission values from three groups, mostly of simple oxides on GaN. A change of insulator within one group's values was 0.63 eV off, against 1.03 eV for predicting no change, but among the metal oxides alone it was hardly better than predicting no change. Barriers for electrons failed the same check (1.6 eV off, no better than no change), and oxynitrides, the interface's own dipole and the other properties are unchecked.", "properties": {"barrier for holes": {"bar": "missed, with an error in a change of 0.63 eV, where 0.5 was allowed and predicting no change gives 1.03", "least_change_taken_as_resolved": "0.65 eV"}}, "failed": {"barrier for electrons": "an error in a change of 1.63 eV, against a bar of 0.50 and 1.60 for predicting no change"}}, "known_limit": "Against 12 measured cases on GaN and SiC, ten of this method's conduction edges were within about 0.8 eV, as often high as low. MgO's was about 3 eV too low, and that of an oxide of Al and Ti 1.5 eV too high. So a change in the barrier for electrons between insulators was no better than predicting none.", "caveats": ["By our own rule, a cell is partly crystallised if its cations' strongest Bragg peak is over half a perfect crystal's. Glassy ones have 0.15 to 0.4 of it, and some lie between.", "The hybrid's gaps of these glasses can miss those of real films by about 2 eV either way. Silica's is 9.9 eV against a measured 8.9 (Afanas'ev and Stesmans, 2000), and MgO's barriers on GaN are 2.3 eV for holes and 0.1 for electrons, against a measured 1.2 and 2.8 (Supardan and colleagues, 2019)."], "against_photoemission": "This very pair wasn't compared. In the check's SiO₂ on GaN, the barrier for holes is within 0.1 eV of the median of 2 series of measurements (whose values span 1.2 eV). This design may miss by another amount.", "quench_ps": 13.8, "partly_crystallised": false, "strongest_bragg_peak_of_the_cations": 0.179, "barriers_ev": {"electrons": 4.124, "holes": 1.243}, "r2scan_gap_at_one_k_point_ev": 1.387, "largest_force_left_ev_angstrom": 0.135, "structure_from_learned_potential": {"lattice_angstrom": [[9.567, 5.524, 0.0], [-9.567, 5.524, 0.0], [0.0, 0.0, 47.321]], "sites_fractional": [["Ga", 0.9925, 0.4961, 0.5944], ["Ga", 0.1694, 0.8354, 0.5936], ["Ga", 0.001, 0.9993, 0.5917], ["Ga", 0.1631, 0.3271, 0.5908], ["Ga", 0.331, 0.6604, 0.591], ["Ga", 0.3308, 0.165, 0.5917], ["Ga", 0.4954, 0.498, 0.5868], ["Ga", 0.669, 0.8342, 0.5906], ["Ga", 0.4989, 0.9919, 0.5922], ["Ga", 0.658, 0.3314, 0.5954], ["Ga", 0.8361, 0.6642, 0.5939], ["Ga", 0.8303, 0.1642, 0.596], ["N", 0.1631, 0.6631, 0.5806], ["N", 0.3375, 0.9998, 0.5793], ["N", 0.1647, 0.1619, 0.5767], ["N", 0.3287, 0.4945, 0.5772], ["N", 0.4992, 0.8301, 0.5778], ["N", 0.4964, 0.3321, 0.5784], ["N", 0.6678, 0.664, 0.5798], ["N", 0.8342, 0.002, 0.5794], ["N", 0.6626, 0.1649, 0.5817], ["N", 0.8255, 0.4943, 0.5797], ["N", 0.0004, 0.8305, 0.5797], ["N", 0.9945, 0.3309, 0.5806], ["Ga", 0.1653, 0.666, 0.5386], ["Ga", 0.3339, 0.9998, 0.538], ["Ga", 0.1665, 0.1659, 0.537], ["Ga", 0.3318, 0.499, 0.5365], ["Ga", 0.4998, 0.8335, 0.5372], ["Ga", 0.4999, 0.3318, 0.5373], ["Ga", 0.6685, 0.6672, 0.5375], ["Ga", 0.8345, 0.0019, 0.5381], ["Ga", 0.6666, 0.1669, 0.5392], ["Ga", 0.832, 0.4989, 0.5386], ["Ga", 0.0005, 0.8333, 0.5383], ["Ga", 0.9984, 0.3329, 0.5388], ["N", 0.0, 0.5, 0.5245], ["N", 0.1667, 0.8333, 0.5245], ["N", 0.0, 0.0, 0.5245], ["N", 0.1667, 0.3333, 0.5245], ["N", 0.3333, 0.6667, 0.5245], ["N", 0.3333, 0.1667, 0.5245], ["N", 0.5, 0.5, 0.5245], ["N", 0.6667, 0.8333, 0.5245], ["N", 0.5, 0.0, 0.5245], ["N", 0.6667, 0.3333, 0.5245], ["N", 0.8333, 0.6667, 0.5245], ["N", 0.8333, 0.1667, 0.5245], ["Ga", 0.0, 0.5, 0.4831], ["Ga", 0.1667, 0.8333, 0.4831], ["Ga", 0.0, 0.0, 0.4831], ["Ga", 0.1667, 0.3333, 0.4831], ["Ga", 0.3333, 0.6667, 0.4831], ["Ga", 0.3333, 0.1667, 0.4831], ["Ga", 0.5, 0.5, 0.4831], ["Ga", 0.6667, 0.8333, 0.4831], ["Ga", 0.5, 0.0, 0.4831], ["Ga", 0.6667, 0.3333, 0.4831], ["Ga", 0.8333, 0.6667, 0.4831], ["Ga", 0.8333, 0.1667, 0.4831], ["N", 0.1667, 0.6667, 0.4696], ["N", 0.3333, 1.0, 0.4696], ["N", 0.1667, 0.1667, 0.4696], ["N", 0.3333, 0.5, 0.4696], ["N", 0.5, 0.8333, 0.4696], ["N", 0.5, 0.3333, 0.4696], ["N", 0.6667, 0.6667, 0.4696], ["N", 0.8333, 1.0, 0.4696], ["N", 0.6667, 0.1667, 0.4696], ["N", 0.8333, 0.5, 0.4696], ["N", 0.0, 0.8333, 0.4696], ["N", 1.0, 0.3333, 0.4696], ["Ga", 0.1667, 0.6667, 0.4283], ["Ga", 0.3333, 1.0, 0.4283], ["Ga", 0.1667, 0.1667, 0.4283], ["Ga", 0.3333, 0.5, 0.4283], ["Ga", 0.5, 0.8333, 0.4283], ["Ga", 0.5, 0.3333, 0.4283], ["Ga", 0.6667, 0.6667, 0.4283], ["Ga", 0.8333, 1.0, 0.4283], ["Ga", 0.6667, 0.1667, 0.4283], ["Ga", 0.8333, 0.5, 0.4283], ["Ga", 0.0, 0.8333, 0.4283], ["Ga", 1.0, 0.3333, 0.4283], ["N", 0.0, 0.5, 0.4147], ["N", 0.1667, 0.8333, 0.4147], ["N", 0.0, 0.0, 0.4147], ["N", 0.1667, 0.3333, 0.4147], ["N", 0.3333, 0.6667, 0.4147], ["N", 0.3333, 0.1667, 0.4147], ["N", 0.5, 0.5, 0.4147], ["N", 0.6667, 0.8333, 0.4147], ["N", 0.5, 0.0, 0.4147], ["N", 0.6667, 0.3333, 0.4147], ["N", 0.8333, 0.6667, 0.4147], ["N", 0.8333, 0.1667, 0.4147], ["Ga", 0.0, 0.5, 0.3734], ["Ga", 0.1667, 0.8333, 0.3734], ["Ga", 0.0, 0.0, 0.3734], ["Ga", 0.1667, 0.3333, 0.3734], ["Ga", 0.3333, 0.6667, 0.3734], ["Ga", 0.3333, 0.1667, 0.3734], ["Ga", 0.5, 0.5, 0.3734], ["Ga", 0.6667, 0.8333, 0.3734], ["Ga", 0.5, 0.0, 0.3734], ["Ga", 0.6667, 0.3333, 0.3734], ["Ga", 0.8333, 0.6667, 0.3734], ["Ga", 0.8333, 0.1667, 0.3734], ["N", 0.1667, 0.6667, 0.3599], ["N", 0.3333, 1.0, 0.3599], ["N", 0.1667, 0.1667, 0.3599], ["N", 0.3333, 0.5, 0.3599], ["N", 0.5, 0.8333, 0.3599], ["N", 0.5, 0.3333, 0.3599], ["N", 0.6667, 0.6667, 0.3599], ["N", 0.8333, 1.0, 0.3599], ["N", 0.6667, 0.1667, 0.3599], ["N", 0.8333, 0.5, 0.3599], ["N", 0.0, 0.8333, 0.3599], ["N", 1.0, 0.3333, 0.3599], ["H", 0.3333, 1.0, 0.3383], ["H", 0.1667, 0.1667, 0.3383], ["H", 0.3333, 0.5, 0.3383], ["H", 0.5, 0.8333, 0.3383], ["H", 0.6667, 0.6667, 0.3383], ["H", 0.6667, 0.1667, 0.3383], ["H", 0.8333, 0.5, 0.3383], ["H", 0.0, 0.8333, 0.3383], ["H", 1.0, 0.3333, 0.3383], ["Ga", 0.0106, 0.5011, 0.0008], ["Ga", 0.173, 0.8364, 0.0009], ["Ga", 0.9966, 0.995, 0.9995], ["Ga", 0.1686, 0.3261, 0.9999], ["Ga", 0.3403, 0.6663, 0.9998], ["Ga", 0.3401, 0.1633, 0.0024], ["Ga", 0.5028, 0.5007, 0.003], ["Ga", 0.6718, 0.8342, 0.9996], ["Ga", 0.505, 0.0039, 0.9947], ["Ga", 0.6692, 0.3336, 0.0061], ["Ga", 0.837, 0.6658, 0.0024], ["Ga", 0.8401, 0.1769, 0.9968], ["N", 0.1744, 0.6693, 0.0132], ["N", 0.3423, 0.9967, 0.0148], ["N", 0.1685, 0.1585, 0.0136], ["N", 0.3311, 0.4962, 0.0141], ["N", 0.5063, 0.8377, 0.0117], ["N", 0.5041, 0.3352, 0.015], ["N", 0.6705, 0.6699, 0.0151], ["N", 0.8326, 0.0067, 0.0124], ["N", 0.6685, 0.1662, 0.0122], ["N", 0.8393, 0.4984, 0.0137], ["N", 0.0049, 0.8332, 0.0143], ["N", 0.0053, 0.3327, 0.014], ["Ga", 0.1683, 0.6676, 0.0547], ["Ga", 0.3352, 0.9988, 0.055], ["Ga", 0.1663, 0.1652, 0.0548], ["Ga", 0.3316, 0.4994, 0.0551], ["Ga", 0.5011, 0.8349, 0.0537], ["Ga", 0.4995, 0.3334, 0.0563], ["Ga", 0.6672, 0.6682, 0.0556], ["Ga", 0.8331, 0.0014, 0.0541], ["Ga", 0.6664, 0.1636, 0.0544], ["Ga", 0.8354, 0.5008, 0.0557], ["Ga", 0.0017, 0.8346, 0.0551], ["Ga", 0.0003, 0.3323, 0.0547], ["N", 0.0, 0.5, 0.0684], ["N", 0.1667, 0.8333, 0.0684], ["N", 0.0, 0.0, 0.0684], ["N", 0.1667, 0.3333, 0.0684], ["N", 0.3333, 0.6667, 0.0684], ["N", 0.3333, 0.1667, 0.0684], ["N", 0.5, 0.5, 0.0684], ["N", 0.6667, 0.8333, 0.0684], ["N", 0.5, 0.0, 0.0684], ["N", 0.6667, 0.3333, 0.0684], ["N", 0.8333, 0.6667, 0.0684], ["N", 0.8333, 0.1667, 0.0684], ["Ga", 0.0, 0.5, 0.1098], ["Ga", 0.1667, 0.8333, 0.1098], ["Ga", 0.0, 0.0, 0.1098], ["Ga", 0.1667, 0.3333, 0.1098], ["Ga", 0.3333, 0.6667, 0.1098], ["Ga", 0.3333, 0.1667, 0.1098], ["Ga", 0.5, 0.5, 0.1098], ["Ga", 0.6667, 0.8333, 0.1098], ["Ga", 0.5, 0.0, 0.1098], ["Ga", 0.6667, 0.3333, 0.1098], ["Ga", 0.8333, 0.6667, 0.1098], ["Ga", 0.8333, 0.1667, 0.1098], ["N", 0.1667, 0.6667, 0.1233], ["N", 0.3333, 1.0, 0.1233], ["N", 0.1667, 0.1667, 0.1233], ["N", 0.3333, 0.5, 0.1233], ["N", 0.5, 0.8333, 0.1233], ["N", 0.5, 0.3333, 0.1233], ["N", 0.6667, 0.6667, 0.1233], ["N", 0.8333, 1.0, 0.1233], ["N", 0.6667, 0.1667, 0.1233], ["N", 0.8333, 0.5, 0.1233], ["N", 0.0, 0.8333, 0.1233], ["N", 1.0, 0.3333, 0.1233], ["Ga", 0.1667, 0.6667, 0.1647], ["Ga", 0.3333, 1.0, 0.1647], ["Ga", 0.1667, 0.1667, 0.1647], ["Ga", 0.3333, 0.5, 0.1647], ["Ga", 0.5, 0.8333, 0.1647], ["Ga", 0.5, 0.3333, 0.1647], ["Ga", 0.6667, 0.6667, 0.1647], ["Ga", 0.8333, 1.0, 0.1647], ["Ga", 0.6667, 0.1667, 0.1647], ["Ga", 0.8333, 0.5, 0.1647], ["Ga", 0.0, 0.8333, 0.1647], ["Ga", 1.0, 0.3333, 0.1647], ["N", 0.0, 0.5, 0.1782], ["N", 0.1667, 0.8333, 0.1782], ["N", 0.0, 0.0, 0.1782], ["N", 0.1667, 0.3333, 0.1782], ["N", 0.3333, 0.6667, 0.1782], ["N", 0.3333, 0.1667, 0.1782], ["N", 0.5, 0.5, 0.1782], ["N", 0.6667, 0.8333, 0.1782], ["N", 0.5, 0.0, 0.1782], ["N", 0.6667, 0.3333, 0.1782], ["N", 0.8333, 0.6667, 0.1782], ["N", 0.8333, 0.1667, 0.1782], ["Ga", 0.0, 0.5, 0.2195], ["Ga", 0.1667, 0.8333, 0.2195], ["Ga", 0.0, 0.0, 0.2195], ["Ga", 0.1667, 0.3333, 0.2195], ["Ga", 0.3333, 0.6667, 0.2195], ["Ga", 0.3333, 0.1667, 0.2195], ["Ga", 0.5, 0.5, 0.2195], ["Ga", 0.6667, 0.8333, 0.2195], ["Ga", 0.5, 0.0, 0.2195], ["Ga", 0.6667, 0.3333, 0.2195], ["Ga", 0.8333, 0.6667, 0.2195], ["Ga", 0.8333, 0.1667, 0.2195], ["N", 0.1667, 0.6667, 0.2331], ["N", 0.3333, 1.0, 0.2331], ["N", 0.1667, 0.1667, 0.2331], ["N", 0.3333, 0.5, 0.2331], ["N", 0.5, 0.8333, 0.2331], ["N", 0.5, 0.3333, 0.2331], ["N", 0.6667, 0.6667, 0.2331], ["N", 0.8333, 1.0, 0.2331], ["N", 0.6667, 0.1667, 0.2331], ["N", 0.8333, 0.5, 0.2331], ["N", 0.0, 0.8333, 0.2331], ["N", 1.0, 0.3333, 0.2331], ["H", 0.3333, 1.0, 0.2546], ["H", 0.1667, 0.1667, 0.2546], ["H", 0.3333, 0.5, 0.2546], ["H", 0.5, 0.8333, 0.2546], ["H", 0.6667, 0.6667, 0.2546], ["H", 0.6667, 0.1667, 0.2546], ["H", 0.8333, 0.5, 0.2546], ["H", 0.0, 0.8333, 0.2546], ["H", 1.0, 0.3333, 0.2546], ["Si", 0.8961, 0.5687, 0.6518], ["O", 0.2192, 0.5128, 0.7453], ["Sr", 0.2156, 0.6873, 0.9274], ["O", 0.5374, 0.1198, 0.7235], ["O", 0.9989, 0.8902, 0.7086], ["O", 0.3015, 0.3037, 0.8279], ["O", 0.4046, 0.9488, 0.804], ["O", 0.3018, 0.7783, 0.885], ["O", 0.6588, 0.7723, 0.9567], ["O", 0.6137, 0.223, 0.9172], ["O", 0.8523, 0.1749, 0.8814], ["O", 0.0234, 0.0203, 0.6302], ["Si", 0.1931, 0.7493, 0.8612], ["O", 0.3188, 0.3117, 0.9244], ["O", 0.5049, 0.2874, 0.6883], ["Si", 0.1654, 0.2007, 0.9361], ["Si", 0.198, 0.5316, 0.7778], ["Si", 0.5345, 0.0584, 0.9245], ["O", 0.1163, 0.2974, 0.7145], ["Si", 0.8232, 0.7905, 0.9498], ["O", 0.5214, 0.7359, 0.6739], ["O", 0.9069, 0.4154, 0.834], ["O", 0.041, 0.6162, 0.8725], ["O", 0.2248, 0.1891, 0.7781], ["O", 0.9515, 0.0631, 0.7719], ["Si", 0.2823, 0.0173, 0.9473], ["O", 0.7846, 0.138, 0.6338], ["Si", 0.8955, 0.5222, 0.8559], ["O", 0.4883, 0.7668, 0.8197], ["O", 0.3661, 0.0006, 0.921], ["O", 0.7606, 0.1083, 0.7429], ["O", 0.194, 0.1209, 0.8649], ["Si", 0.7149, 0.2005, 0.7221], ["Si", 0.1302, 0.9191, 0.7264], ["O", 0.3826, 0.6717, 0.961], ["O", 0.7202, 0.5868, 0.7695], ["Si", 0.0486, 0.2104, 0.6862], ["O", 0.0064, 0.661, 0.6768], ["O", 0.8459, 0.2382, 0.9602], ["O", 0.5977, 0.4465, 0.9133], ["Si", 0.6468, 0.4682, 0.7917], ["O", 0.306, 0.1607, 0.6295], ["O", 0.7255, 0.1739, 0.6878], ["O", 0.3983, 0.0423, 0.6708], ["Si", 0.0097, 0.2609, 0.8936], ["O", 0.0443, 0.5077, 0.9626], ["O", 0.6963, 0.9556, 0.79], ["Si", 0.3226, 0.3356, 0.7951], ["O", 0.3995, 0.3964, 0.8753], ["O", 0.7068, 0.6736, 0.8711], ["O", 0.9963, 0.3045, 0.6683], ["Si", 0.8196, 0.8171, 0.8869], ["O", 0.1351, 0.2672, 0.9634], ["Si", 0.3589, 0.7909, 0.8099], ["O", 0.9182, 0.9389, 0.9644], ["O", 0.8299, 0.4435, 0.9321], ["Si", 0.1466, 0.6898, 0.6939], ["O", 0.3771, 0.6449, 0.6271], ["Si", 0.7025, 0.3859, 0.9095], ["Si", 0.8174, 0.0896, 0.7738], ["Si", 0.097, 0.9724, 0.849], ["O", 0.0181, 0.3839, 0.9145], ["O", 0.7706, 0.4285, 0.8781], ["O", 0.9523, 0.4897, 0.6321], ["O", 0.2858, 0.7798, 0.6754], ["Si", 0.8813, 0.3783, 0.8006], ["O", 0.8702, 0.6348, 0.8377], ["Si", 0.9291, 0.3821, 0.9428], ["O", 0.7406, 0.7894, 0.8222], ["O", 0.2298, 0.7029, 0.8315], ["O", 0.7568, 0.4766, 0.6714], ["O", 0.2702, 0.4468, 0.7915], ["Si", 0.0789, 0.0403, 0.7822], ["O", 0.1629, 0.0533, 0.9392], ["Si", 0.4487, 0.4352, 0.9077], ["O", 0.7342, 0.3796, 0.7934], ["Sr", 0.8174, 0.5873, 0.7264], ["O", 0.8529, 0.2231, 0.7935], ["O", 0.0714, 0.9932, 0.8152], ["O", 0.6628, 0.6492, 0.7022], ["Sr", 0.8463, 0.841, 0.6696], ["O", 0.4929, 0.5028, 0.9652], ["O", 0.1704, 0.3021, 0.6279], ["Si", 0.4309, 0.1276, 0.6999], ["O", 0.8568, 0.7783, 0.9172], ["Si", 0.6535, 0.8729, 0.8199], ["O", 0.7512, 0.9096, 0.8949], ["O", 0.4699, 0.9098, 0.6352], ["Si", 0.1687, 0.1637, 0.6395], ["O", 0.9495, 0.9013, 0.8658], ["O", 0.0337, 0.4785, 0.7851], ["O", 0.4687, 0.589, 0.9165], ["Si", 0.254, 0.2865, 0.8602], ["O", 0.2077, 0.8645, 0.6312], ["O", 0.1304, 0.3213, 0.869], ["Si", 0.8362, 0.1741, 0.6657], ["O", 0.149, 0.7776, 0.7222], ["O", 0.551, 0.0105, 0.9564], ["Si", 0.7329, 0.655, 0.838], ["Si", 0.7158, 0.0182, 0.8796], ["O", 0.1666, 0.8782, 0.8528], ["O", 0.8598, 0.6714, 0.6327], ["Si", 0.3325, 0.9024, 0.6526], ["Si", 0.4981, 0.6333, 0.9495], ["O", 0.7844, 0.3574, 0.7306], ["O", 0.2047, 0.8622, 0.9624], ["O", 0.8886, 0.0713, 0.6828], ["O", 0.2871, 0.0591, 0.7192], ["O", 0.5261, 0.496, 0.6593], ["Sr", 0.4187, 0.1028, 0.7717], ["O", 0.6888, 0.9806, 0.8464], ["O", 0.368, 0.5058, 0.7017], ["O", 0.6177, 0.5128, 0.8231], ["O", 0.294, 0.6968, 0.7815], ["O", 0.5864, 0.0002, 0.8985], ["Si", 0.2163, 0.4675, 0.714], ["Si", 0.5057, 0.7761, 0.6421], ["O", 0.1605, 0.1714, 0.6737], ["O", 0.5992, 0.3257, 0.6317], ["O", 0.1438, 0.5451, 0.6981], ["O", 0.0423, 0.1618, 0.9133], ["O", 0.6599, 0.8298, 0.629], ["Si", 0.5909, 0.3904, 0.6617], ["Si", 0.5194, 0.5935, 0.6861], ["O", 0.1105, 0.9409, 0.7607], ["O", 0.3928, 0.1464, 0.9668], ["O", 0.8256, 0.6619, 0.9646], ["O", 0.4754, 0.3569, 0.7842]]}, "structure_after_r2scan": {"lattice_angstrom": [[9.567, 5.524, 0.0], [-9.567, 5.524, 0.0], [0.0, 0.0, 47.321]], "sites_fractional": [["Ga", 0.9895, 0.4963, 0.5952], ["Ga", 0.1662, 0.8341, 0.5937], ["Ga", 0.9981, 0.9992, 0.592], ["Ga", 0.1617, 0.3277, 0.5912], ["Ga", 0.3284, 0.6598, 0.5911], ["Ga", 0.3276, 0.1643, 0.5922], ["Ga", 0.4933, 0.4973, 0.588], ["Ga", 0.6658, 0.8337, 0.5911], ["Ga", 0.4959, 0.9921, 0.5927], ["Ga", 0.6551, 0.3316, 0.5952], ["Ga", 0.8336, 0.6645, 0.5943], ["Ga", 0.8269, 0.164, 0.596], ["N", 0.1603, 0.6622, 0.5806], ["N", 0.3344, 0.999, 0.5796], ["N", 0.1623, 0.162, 0.5769], ["N", 0.3275, 0.4948, 0.5774], ["N", 0.4967, 0.8306, 0.5781], ["N", 0.4928, 0.3311, 0.5784], ["N", 0.6653, 0.6639, 0.5801], ["N", 0.8311, 0.0016, 0.5795], ["N", 0.6597, 0.165, 0.5815], ["N", 0.8235, 0.4948, 0.5799], ["N", 0.9981, 0.8307, 0.5798], ["N", 0.9926, 0.3313, 0.581], ["Ga", 0.1648, 0.6658, 0.5388], ["Ga", 0.3337, 0.9999, 0.5383], ["Ga", 0.1663, 0.166, 0.5372], ["Ga", 0.3319, 0.499, 0.5367], ["Ga", 0.4996, 0.8337, 0.5374], ["Ga", 0.4993, 0.332, 0.5375], ["Ga", 0.668, 0.667, 0.5379], ["Ga", 0.8342, 0.0018, 0.5383], ["Ga", 0.666, 0.1668, 0.5392], ["Ga", 0.8319, 0.4991, 0.5388], ["Ga", 0.0002, 0.8333, 0.5385], ["Ga", 0.9981, 0.3331, 0.5391], ["N", 0.0, 0.5, 0.5245], ["N", 0.1667, 0.8333, 0.5245], ["N", 0.0, 0.0, 0.5245], ["N", 0.1667, 0.3333, 0.5245], ["N", 0.3333, 0.6667, 0.5245], ["N", 0.3333, 0.1667, 0.5245], ["N", 0.5, 0.5, 0.5245], ["N", 0.6667, 0.8333, 0.5245], ["N", 0.5, 0.0, 0.5245], ["N", 0.6667, 0.3333, 0.5245], ["N", 0.8333, 0.6667, 0.5245], ["N", 0.8333, 0.1667, 0.5245], ["Ga", 0.0, 0.5, 0.4831], ["Ga", 0.1667, 0.8333, 0.4831], ["Ga", 0.0, 0.0, 0.4831], ["Ga", 0.1667, 0.3333, 0.4831], ["Ga", 0.3333, 0.6667, 0.4831], ["Ga", 0.3333, 0.1667, 0.4831], ["Ga", 0.5, 0.5, 0.4831], ["Ga", 0.6667, 0.8333, 0.4831], ["Ga", 0.5, 0.0, 0.4831], ["Ga", 0.6667, 0.3333, 0.4831], ["Ga", 0.8333, 0.6667, 0.4831], ["Ga", 0.8333, 0.1667, 0.4831], ["N", 0.1667, 0.6667, 0.4696], ["N", 0.3333, 1.0, 0.4696], ["N", 0.1667, 0.1667, 0.4696], ["N", 0.3333, 0.5, 0.4696], ["N", 0.5, 0.8333, 0.4696], ["N", 0.5, 0.3333, 0.4696], ["N", 0.6667, 0.6667, 0.4696], ["N", 0.8333, 1.0, 0.4696], ["N", 0.6667, 0.1667, 0.4696], ["N", 0.8333, 0.5, 0.4696], ["N", 0.0, 0.8333, 0.4696], ["N", 1.0, 0.3333, 0.4696], ["Ga", 0.1667, 0.6667, 0.4283], ["Ga", 0.3333, 1.0, 0.4283], ["Ga", 0.1667, 0.1667, 0.4283], ["Ga", 0.3333, 0.5, 0.4283], ["Ga", 0.5, 0.8333, 0.4283], ["Ga", 0.5, 0.3333, 0.4283], ["Ga", 0.6667, 0.6667, 0.4283], ["Ga", 0.8333, 1.0, 0.4283], ["Ga", 0.6667, 0.1667, 0.4283], ["Ga", 0.8333, 0.5, 0.4283], ["Ga", 0.0, 0.8333, 0.4283], ["Ga", 1.0, 0.3333, 0.4283], ["N", 0.0, 0.5, 0.4147], ["N", 0.1667, 0.8333, 0.4147], ["N", 0.0, 0.0, 0.4147], ["N", 0.1667, 0.3333, 0.4147], ["N", 0.3333, 0.6667, 0.4147], ["N", 0.3333, 0.1667, 0.4147], ["N", 0.5, 0.5, 0.4147], ["N", 0.6667, 0.8333, 0.4147], ["N", 0.5, 0.0, 0.4147], ["N", 0.6667, 0.3333, 0.4147], ["N", 0.8333, 0.6667, 0.4147], ["N", 0.8333, 0.1667, 0.4147], ["Ga", 0.0, 0.5, 0.3734], ["Ga", 0.1667, 0.8333, 0.3734], ["Ga", 0.0, 0.0, 0.3734], ["Ga", 0.1667, 0.3333, 0.3734], ["Ga", 0.3333, 0.6667, 0.3734], ["Ga", 0.3333, 0.1667, 0.3734], ["Ga", 0.5, 0.5, 0.3734], ["Ga", 0.6667, 0.8333, 0.3734], ["Ga", 0.5, 0.0, 0.3734], ["Ga", 0.6667, 0.3333, 0.3734], ["Ga", 0.8333, 0.6667, 0.3734], ["Ga", 0.8333, 0.1667, 0.3734], ["N", 0.1667, 0.6667, 0.3599], ["N", 0.3333, 1.0, 0.3599], ["N", 0.1667, 0.1667, 0.3599], ["N", 0.3333, 0.5, 0.3599], ["N", 0.5, 0.8333, 0.3599], ["N", 0.5, 0.3333, 0.3599], ["N", 0.6667, 0.6667, 0.3599], ["N", 0.8333, 1.0, 0.3599], ["N", 0.6667, 0.1667, 0.3599], ["N", 0.8333, 0.5, 0.3599], ["N", 0.0, 0.8333, 0.3599], ["N", 1.0, 0.3333, 0.3599], ["H", 0.3333, 1.0, 0.3383], ["H", 0.1667, 0.1667, 0.3383], ["H", 0.3333, 0.5, 0.3383], ["H", 0.5, 0.8333, 0.3383], ["H", 0.6667, 0.6667, 0.3383], ["H", 0.6667, 0.1667, 0.3383], ["H", 0.8333, 0.5, 0.3383], ["H", 0.0, 0.8333, 0.3383], ["H", 1.0, 0.3333, 0.3383], ["Ga", 0.0092, 0.5033, 0.0001], ["Ga", 0.1708, 0.8386, 0.0006], ["Ga", 0.9951, 0.997, 0.9993], ["Ga", 0.1662, 0.3255, 0.9996], ["Ga", 0.3385, 0.6674, 0.0], ["Ga", 0.3376, 0.1644, 0.0021], ["Ga", 0.5018, 0.502, 0.0025], ["Ga", 0.6708, 0.8356, 0.9994], ["Ga", 0.5047, 0.0043, 0.9953], ["Ga", 0.6691, 0.3343, 0.0053], ["Ga", 0.8354, 0.6674, 0.0019], ["Ga", 0.8394, 0.1805, 0.9965], ["N", 0.1733, 0.6715, 0.013], ["N", 0.3418, 0.9987, 0.0144], ["N", 0.1668, 0.1592, 0.0139], ["N", 0.3295, 0.4964, 0.0139], ["N", 0.5053, 0.8383, 0.012], ["N", 0.5034, 0.336, 0.0145], ["N", 0.6691, 0.6709, 0.015], ["N", 0.8316, 0.0088, 0.0122], ["N", 0.6679, 0.167, 0.0126], ["N", 0.8383, 0.5002, 0.0135], ["N", 0.0029, 0.8346, 0.0143], ["N", 0.0049, 0.3357, 0.0137], ["Ga", 0.1681, 0.6679, 0.0545], ["Ga", 0.3351, 0.9991, 0.0548], ["Ga", 0.166, 0.1653, 0.0548], ["Ga", 0.3314, 0.4992, 0.0548], ["Ga", 0.5012, 0.835, 0.0538], ["Ga", 0.4996, 0.3336, 0.0559], ["Ga", 0.6671, 0.6682, 0.0554], ["Ga", 0.8329, 0.0018, 0.0539], ["Ga", 0.6664, 0.1641, 0.0544], ["Ga", 0.8353, 0.5011, 0.0554], ["Ga", 0.0013, 0.8346, 0.055], ["Ga", 0.0003, 0.3328, 0.0544], ["N", 0.0, 0.5, 0.0684], ["N", 0.1667, 0.8333, 0.0684], ["N", 0.0, 0.0, 0.0684], ["N", 0.1667, 0.3333, 0.0684], ["N", 0.3333, 0.6667, 0.0684], ["N", 0.3333, 0.1667, 0.0684], ["N", 0.5, 0.5, 0.0684], ["N", 0.6667, 0.8333, 0.0684], ["N", 0.5, 0.0, 0.0684], ["N", 0.6667, 0.3333, 0.0684], ["N", 0.8333, 0.6667, 0.0684], ["N", 0.8333, 0.1667, 0.0684], ["Ga", 0.0, 0.5, 0.1098], ["Ga", 0.1667, 0.8333, 0.1098], ["Ga", 0.0, 0.0, 0.1098], ["Ga", 0.1667, 0.3333, 0.1098], ["Ga", 0.3333, 0.6667, 0.1098], ["Ga", 0.3333, 0.1667, 0.1098], ["Ga", 0.5, 0.5, 0.1098], ["Ga", 0.6667, 0.8333, 0.1098], ["Ga", 0.5, 0.0, 0.1098], ["Ga", 0.6667, 0.3333, 0.1098], ["Ga", 0.8333, 0.6667, 0.1098], ["Ga", 0.8333, 0.1667, 0.1098], ["N", 0.1667, 0.6667, 0.1233], ["N", 0.3333, 1.0, 0.1233], ["N", 0.1667, 0.1667, 0.1233], ["N", 0.3333, 0.5, 0.1233], ["N", 0.5, 0.8333, 0.1233], ["N", 0.5, 0.3333, 0.1233], ["N", 0.6667, 0.6667, 0.1233], ["N", 0.8333, 1.0, 0.1233], ["N", 0.6667, 0.1667, 0.1233], ["N", 0.8333, 0.5, 0.1233], ["N", 0.0, 0.8333, 0.1233], ["N", 1.0, 0.3333, 0.1233], ["Ga", 0.1667, 0.6667, 0.1647], ["Ga", 0.3333, 1.0, 0.1647], ["Ga", 0.1667, 0.1667, 0.1647], ["Ga", 0.3333, 0.5, 0.1647], ["Ga", 0.5, 0.8333, 0.1647], ["Ga", 0.5, 0.3333, 0.1647], ["Ga", 0.6667, 0.6667, 0.1647], ["Ga", 0.8333, 1.0, 0.1647], ["Ga", 0.6667, 0.1667, 0.1647], ["Ga", 0.8333, 0.5, 0.1647], ["Ga", 0.0, 0.8333, 0.1647], ["Ga", 1.0, 0.3333, 0.1647], ["N", 0.0, 0.5, 0.1782], ["N", 0.1667, 0.8333, 0.1782], ["N", 0.0, 0.0, 0.1782], ["N", 0.1667, 0.3333, 0.1782], ["N", 0.3333, 0.6667, 0.1782], ["N", 0.3333, 0.1667, 0.1782], ["N", 0.5, 0.5, 0.1782], ["N", 0.6667, 0.8333, 0.1782], ["N", 0.5, 0.0, 0.1782], ["N", 0.6667, 0.3333, 0.1782], ["N", 0.8333, 0.6667, 0.1782], ["N", 0.8333, 0.1667, 0.1782], ["Ga", 0.0, 0.5, 0.2195], ["Ga", 0.1667, 0.8333, 0.2195], ["Ga", 0.0, 0.0, 0.2195], ["Ga", 0.1667, 0.3333, 0.2195], ["Ga", 0.3333, 0.6667, 0.2195], ["Ga", 0.3333, 0.1667, 0.2195], ["Ga", 0.5, 0.5, 0.2195], ["Ga", 0.6667, 0.8333, 0.2195], ["Ga", 0.5, 0.0, 0.2195], ["Ga", 0.6667, 0.3333, 0.2195], ["Ga", 0.8333, 0.6667, 0.2195], ["Ga", 0.8333, 0.1667, 0.2195], ["N", 0.1667, 0.6667, 0.2331], ["N", 0.3333, 1.0, 0.2331], ["N", 0.1667, 0.1667, 0.2331], ["N", 0.3333, 0.5, 0.2331], ["N", 0.5, 0.8333, 0.2331], ["N", 0.5, 0.3333, 0.2331], ["N", 0.6667, 0.6667, 0.2331], ["N", 0.8333, 1.0, 0.2331], ["N", 0.6667, 0.1667, 0.2331], ["N", 0.8333, 0.5, 0.2331], ["N", 0.0, 0.8333, 0.2331], ["N", 1.0, 0.3333, 0.2331], ["H", 0.3333, 1.0, 0.2546], ["H", 0.1667, 0.1667, 0.2546], ["H", 0.3333, 0.5, 0.2546], ["H", 0.5, 0.8333, 0.2546], ["H", 0.6667, 0.6667, 0.2546], ["H", 0.6667, 0.1667, 0.2546], ["H", 0.8333, 0.5, 0.2546], ["H", 0.0, 0.8333, 0.2546], ["H", 1.0, 0.3333, 0.2546], ["Si", 0.8884, 0.5716, 0.6525], ["O", 0.2176, 0.4927, 0.7483], ["Sr", 0.2127, 0.6951, 0.926], ["O", 0.5251, 0.1226, 0.7225], ["O", 0.9868, 0.8961, 0.7087], ["O", 0.2913, 0.3055, 0.8278], ["O", 0.3793, 0.9542, 0.8002], ["O", 0.2838, 0.7779, 0.8826], ["O", 0.6554, 0.7776, 0.9573], ["O", 0.598, 0.2265, 0.9169], ["O", 0.8368, 0.1803, 0.8808], ["O", 0.0163, 0.0236, 0.6303], ["Si", 0.1741, 0.7533, 0.8593], ["O", 0.3032, 0.3233, 0.9245], ["O", 0.49, 0.2853, 0.6867], ["Si", 0.1511, 0.2021, 0.9349], ["Si", 0.1749, 0.5316, 0.7778], ["Si", 0.5236, 0.0628, 0.9247], ["O", 0.1005, 0.2949, 0.7145], ["Si", 0.8197, 0.7939, 0.9494], ["O", 0.5138, 0.7367, 0.6743], ["O", 0.884, 0.4229, 0.8312], ["O", 0.0219, 0.6201, 0.8704], ["O", 0.204, 0.2028, 0.778], ["O", 0.9327, 0.0697, 0.7722], ["Si", 0.267, 0.0192, 0.9461], ["O", 0.7778, 0.1431, 0.6335], ["Si", 0.8756, 0.5276, 0.8541], ["O", 0.464, 0.776, 0.8178], ["O", 0.3546, 0.9979, 0.9212], ["O", 0.7474, 0.111, 0.7414], ["O", 0.1766, 0.1271, 0.8651], ["Si", 0.7023, 0.2057, 0.7215], ["Si", 0.1187, 0.9287, 0.7266], ["O", 0.3782, 0.6769, 0.9613], ["O", 0.7056, 0.6039, 0.7699], ["Si", 0.0397, 0.2115, 0.6857], ["O", 0.996, 0.6606, 0.6781], ["O", 0.8372, 0.2504, 0.9609], ["O", 0.5818, 0.4481, 0.9126], ["Si", 0.6246, 0.4808, 0.7909], ["O", 0.2981, 0.1536, 0.6299], ["O", 0.7218, 0.1872, 0.6871], ["O", 0.3791, 0.0327, 0.6719], ["Si", 0.9945, 0.2667, 0.8928], ["O", 0.0353, 0.5169, 0.9617], ["O", 0.6769, 0.9628, 0.7896], ["Si", 0.3002, 0.3477, 0.7955], ["O", 0.3827, 0.4036, 0.8751], ["O", 0.6883, 0.6788, 0.8711], ["O", 0.9928, 0.3085, 0.6672], ["Si", 0.8047, 0.8217, 0.8864], ["O", 0.1187, 0.2558, 0.964], ["Si", 0.3345, 0.7972, 0.8067], ["O", 0.9187, 0.9412, 0.964], ["O", 0.8149, 0.447, 0.9312], ["Si", 0.1355, 0.6921, 0.696], ["O", 0.3724, 0.6444, 0.6272], ["Si", 0.6875, 0.3888, 0.9085], ["Si", 0.798, 0.0945, 0.773], ["Si", 0.0812, 0.9797, 0.8486], ["O", 0.0054, 0.3905, 0.9138], ["O", 0.7543, 0.4313, 0.877], ["O", 0.9458, 0.4937, 0.6326], ["O", 0.2722, 0.7699, 0.6761], ["Si", 0.8557, 0.3849, 0.7979], ["O", 0.8486, 0.6415, 0.837], ["Si", 0.9177, 0.3909, 0.9422], ["O", 0.7147, 0.7931, 0.8221], ["O", 0.2064, 0.711, 0.8287], ["O", 0.7468, 0.4788, 0.6714], ["O", 0.2367, 0.4518, 0.7973], ["Si", 0.0625, 0.0505, 0.7821], ["O", 0.1523, 0.0558, 0.9348], ["Si", 0.435, 0.4416, 0.9072], ["O", 0.7069, 0.3858, 0.7916], ["Sr", 0.8075, 0.5946, 0.728], ["O", 0.827, 0.2291, 0.7916], ["O", 0.0557, 0.0028, 0.815], ["O", 0.6456, 0.6414, 0.7029], ["Sr", 0.8287, 0.8392, 0.6708], ["O", 0.4902, 0.509, 0.9649], ["O", 0.1757, 0.3063, 0.6281], ["Si", 0.4168, 0.1283, 0.6995], ["O", 0.8437, 0.7807, 0.9165], ["Si", 0.6297, 0.8781, 0.8192], ["O", 0.7404, 0.9172, 0.8949], ["O", 0.4609, 0.9073, 0.6363], ["Si", 0.1642, 0.1635, 0.6399], ["O", 0.9328, 0.906, 0.8651], ["O", 0.0085, 0.4837, 0.7819], ["O", 0.4622, 0.5978, 0.9165], ["Si", 0.2386, 0.2924, 0.8596], ["O", 0.1976, 0.8557, 0.6315], ["O", 0.1147, 0.3277, 0.8682], ["Si", 0.8302, 0.1809, 0.6654], ["O", 0.1413, 0.7896, 0.7226], ["O", 0.5431, 0.0184, 0.9568], ["Si", 0.711, 0.6606, 0.8376], ["Si", 0.7013, 0.0223, 0.8793], ["O", 0.1515, 0.8862, 0.8526], ["O", 0.854, 0.6749, 0.6332], ["Si", 0.3201, 0.8941, 0.6535], ["Si", 0.4941, 0.6394, 0.9495], ["O", 0.7659, 0.3605, 0.7314], ["O", 0.1895, 0.8664, 0.9621], ["O", 0.8782, 0.0751, 0.6823], ["O", 0.2755, 0.0688, 0.7193], ["O", 0.5151, 0.4973, 0.6587], ["Sr", 0.4116, 0.1271, 0.7712], ["O", 0.667, 0.9831, 0.8463], ["O", 0.3508, 0.5048, 0.7007], ["O", 0.5957, 0.5176, 0.8229], ["O", 0.2698, 0.6982, 0.7787], ["O", 0.5743, 0.0032, 0.8991], ["Si", 0.2033, 0.4644, 0.7157], ["Si", 0.4989, 0.776, 0.6424], ["O", 0.1522, 0.1716, 0.6739], ["O", 0.5929, 0.3315, 0.6311], ["O", 0.127, 0.5475, 0.7039], ["O", 0.0266, 0.1684, 0.9128], ["O", 0.6536, 0.8314, 0.6295], ["Si", 0.582, 0.3931, 0.6613], ["Si", 0.5048, 0.5901, 0.6861], ["O", 0.0976, 0.9538, 0.7606], ["O", 0.3727, 0.1506, 0.9654], ["O", 0.8216, 0.6652, 0.9642], ["O", 0.4531, 0.3776, 0.7825]]}, "definitions": "The barrier for holes is the channel's valence edge less the insulator's, and that for electrons is the insulator's conduction edge less the channel's. By our own rule, the glass's valence edge passes over one filled level for every 20 anions, which in oxides usually puts it 0.2 to 0.7 eV under the highest, and with nitrogen can put it further. Its conduction edge passes over up to as many empty levels that are spread over fewer than ten atoms.", "run_times": ["r²SCAN and HSE06 on the channel's crystal (4 atoms): 11 s on 16 vCPUs (Intel Xeon).", "melt, quench and vibrations of the glass with PET-MAD, 6 runs (116 atoms): 1,965 to 3,151 s each on 4 vCPUs (AMD EPYC).", "r²SCAN relaxation of the glass in the DFT code, 6 runs (116 atoms): 172 to 852 s each on 16 vCPUs (AMD EPYC, Intel Xeon).", "levels of the glass in the DFT code, once with HSE06 and twice with dielectric-dependent PBE0, 6 runs (116 atoms): 213 to 547 s each on 16 vCPUs (AMD EPYC, Intel Xeon).", "melt and quench of the insulator on the channel with PET-MAD, 10 runs (296 atoms): 1,206 to 2,821 s each on 16 vCPUs (AMD EPYC).", "r²SCAN relaxation of the stack in the DFT code, 10 runs (386 atoms): 437 to 824 s each on 16 vCPUs (AMD EPYC, Intel Xeon)."]}